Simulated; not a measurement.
{"formula": "YF3", "space_group": "Pnma", "property": "relaxed structure and ground state", "method": {"name": "BEEF-vdW", "program": "VASP 6.6.1", "in_general": "The crystal is relaxed with density functional theory in VASP, a plane-wave PAW code, using BEEF-vdW, a nonlocal van der Waals functional that was trained on molecules, solids and surfaces, with spin. DFT starts from a learned potential's guess (PET-MAD or PET-OMat) where that lies near the starting structure, and from the starting structure too where the guess goes far. A few collinear magnetic orders are tried wherever a moment survives, and the relaxation keeps the starting symmetry unless such an order lowers it. All this is at 0 K, for perfectly ordered crystals, without zero-point energy, spin–orbit coupling or a Hubbard U. VASP gives the energies, forces and stresses, and our own optimiser moves the atoms and the cell, with the stress corrected for the finite cutoff."}, "values": {"volume_Å3_per_atom": 13.26, "density_g_per_cm3": 4.57, "formation_energy_eV_per_atom": -4.262, "band_gap_eV": 7.72, "least_direct_gap_eV": 7.72, "magnetic_order": "none"}, "structure": {"cell": {"a": 6.209, "b": 6.989, "c": 4.889}, "sites": [["Y", "4c", 0.1345, 0.25, 0.0373], ["F", "4c", 0.4599, 0.25, 0.8606], ["F", "8d", 0.1597, 0.5647, 0.844]], "relaxed_in": "BEEF-vdW", "starting_structure": "a measured one from the Crystallography Open Database", "before_relaxation": {"space_group": "Pnma", "cell": {"a": 6.353, "b": 6.85, "c": 4.393}, "sites": [["Y", "4c", 0.134, 0.25, 0.059], ["F", "4c", 0.472, 0.25, 0.899], ["F", "8d", 0.165, 0.56, 0.863]]}}, "measured": ["Measured at an unlisted temperature: a = 6.353 Å, b = 6.850 Å and c = 4.393 Å (Zalkin and Templeton, Journal of the American Chemical Society 75, 2453, 1953; COD 4124705). The relaxed volume is 11.0% larger. In the measured cell, the relaxed fractional coordinates put every atom within 0.19 Å of its measured place."], "notes_on_the_results": {"notes": ["Relaxed YF₃: space group Pnma, 16 atoms in the primitive cell, 13.26 Å³ per atom, 4.57 g/cm³", "Neighbours: Y has 8 F at 2.20 to 2.40 Å [1 more F at 3.14 Å]. F1 has 2 Y at 2.20 and 2.23 Å (142° apart). F2 has 3 Y (1 at 2.31, 1 at 2.36 and 1 at 2.40 Å). The shortest Y–Y distance is 3.74 Å.", "Formation energy: −4.262 eV per atom, from hcp Y (space group P6_3/mmc) and F₂ molecules.", "Magnetism: no moments survive from a start with parallel spins.", "Band gap (BEEF-vdW): 7.72 eV, direct, at the zone-boundary point k = (0, 0, 0.5). Here k is in the reciprocal axes of the conventional cell."]}, "run_times": {"this_calculation": ["VASP, BEEF-vdW single point, 2 runs (16 atoms): 40 s (24 k-points, spin-polarised, light settings) and 73 s (96 k-points) on 32 vCPUs (AMD EPYC).", "The learned potential PET-OMat, finite-difference Hessian to precondition DFT's relaxation, 2 runs (16 atoms): 8 to 11 s each on 4 vCPUs (AMD EPYC).", "VASP, BEEF-vdW relaxation, 2 runs (16 atoms, 24 k-points): 3.1 min (4 steps) and 11 min (15 steps) on 32 vCPUs (AMD EPYC).", "VASP, BEEF-vdW single point with band energies (16 atoms, 48 k-points, bands at 78 k-points): 95 s on 32 vCPUs (Intel Xeon).", "Together these used 9.6 vCPU-hours."]}}